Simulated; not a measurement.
{"formula": "NaYO2", "space_group": "R-3m", "property": "refractive index and optical absorption", "method": {"name": "r²SCAN by independent particles, moved to HSE06's gap, without excitons, local fields, phonons or spin–orbit coupling", "program": "dft", "known_error": "In our tests on 54 crystals with direct gaps over 1.2 eV, it missed the refractive index measured below the gap by 3% on average, while Abbe numbers were about a quarter too high, and absorption near the edge was often only half the measured."}, "notes": ["The onsets share the error of HSE06's gap. In our tests on 19 crystals other than halides to which it gave over 6 eV, HSE06 missed the measured gap, mostly an edge of absorption, by 0.65 eV on average, and was usually too narrow.", "The remaining notes are on the crystal's structure and ground state.", "The gap in r²SCAN is typically 20 to 30% too narrow, by our tests."], "caution": "The crystal's structure or ground state is in some doubt; see the notes after the results.", "structure": {"cell": {"a": 3.402, "c": 16.491}, "sites": [["Na", "3a", 0, 0, 0], ["Y", "3b", 0, 0, 0.5], ["O", "6c", 0, 0, 0.2377]], "relaxed_in": "r²SCAN", "starting_structure": "a calculated one from the Alexandria database"}, "values": {"refractive_index_at_long_wavelengths": 1.81, "electronic_permittivity": 3.26, "refractive_index_at_589_nm": 1.83, "refractive_index_at_589_nm_by_polarisation": {"across c": 1.86, "along c": 1.77}, "birefringence_at_long_wavelengths": 0.087, "birefringence_at_589_nm": 0.093, "abbe_number": 41, "onset_of_direct_absorption_at_1_per_μm_eV": 6.06, "onset_above_band_gap_eV": 0.04, "onset_of_direct_absorption_at_10_per_μm_eV": 6.37, "direct_absorption_at_589_nm_per_μm": 0, "efficiency_of_an_ideal_solar_cell_0.5_μm_thick_by_direct_absorption_percent": 0.0}, "ground_state": {"method": "r²SCAN", "program": "dft", "energy_above_hull_meV_per_atom": 10, "magnetic_order": "none"}, "notes_on_the_results": {"notes": ["Every transition is moved up by 0.86 eV, which makes the least direct gap 6.03 eV, as in HSE06. That is also its band gap, to within 0.02 eV.", "The transition across r²SCAN's least direct gap, at Γ, is allowed: its Kane energy 2|p|²/m is 5.38 eV, as a mean over polarisations (8.1 across c and 0.00 along c). That is summed over the 2 transitions within about 0.03 eV of the lowest. Another strong transition lies only 0.15 eV higher, and isn't counted.", "Some polarisation reaches 1 per μm at 6.05 eV, and at 6.18 eV all of them do, a spread of 0.14 eV. By axis, it is first reached at 6.05 eV across c and 6.18 eV along c.", "Up to 13 eV, the mean ε₂, smoothed by 0.1 eV, has 6 peaks, of which the lowest in energy and the most prominent are 3.9 at 7.1 eV, 4.5 at 9.0 eV, 4.1 at 9.8 eV and 4.5 at 12.4 eV.", "The remaining notes are on the crystal's structure and ground state.", "The crystal lies 10 meV per atom above another structure of this formula, a measured one (COD 2106965) in space group C2/c."]}, "run_times": {"this_property": ["HSE06 single point with band energies (4 atoms, 108 k-points, bands at 3 k-points): 3 s on 16 vCPUs (AMD EPYC).", "r²SCAN single point with independent-particle optics (4 atoms, 256 k-points, 34 bands, k·p interpolation between the k-points): 18 s on 4 vCPUs (Intel Xeon).", "r²SCAN single point with independent-particle optics (4 atoms, 256 k-points, 1 k-point for the optics, 14 empty bands): 6 s on 4 vCPUs (Intel Xeon).", "Together these used 2.4 vCPU-minutes."]}}